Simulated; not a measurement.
{"formula": "CdZnTe2", "space_group": "R3m", "property": "point defect", "of": {"defect": "In on Cd's site"}, "method": {"name": "r²SCAN+rVV10 supercell at one k-point, searched from several starting structures in PBEsol, corrected for its size, and set against HSE06's band edges", "program": "VASP 6.6.1, with our DFT code for the band edges and the permittivity, and pydefect 0.10.1 for the correction", "known_error": "Twenty donors' levels were 0.15 eV from measured ones on average, but the seven deeper than 0.1 eV were 0.4 off and the worst 1.4; formation energies were 0.5 eV off for Schottky and Frenkel pairs, nearly all in halides, and a like calculation of neutral oxygen vacancies was 0.8 eV off."}, "notes": ["Charges from +1 to −1 were calculated, in a supercell of 48 atoms whose images lie 11.8 Å apart. There, at one mean-value k-point, away from Γ, VASP relaxed twelve defect structures with PBEsol, and then, with r²SCAN+rVV10, the best at each charge that the defect held. A relaxation stops, often at its first step in the second functional, once it is predicted to gain under 4 meV more in the first or 8 meV in the second, and that gain is counted. One that runs out of steps may have up to 50 meV left. The size correction (after Kumagai and Oba) uses a static permittivity of 10.5 to 10.7 by axis.", "The remaining notes are on the crystal's structure and ground state.", "The gap in r²SCAN+rVV10 is typically 20 to 30% too narrow, by our tests.", "With spin–orbit coupling a gap in r²SCAN+rVV10 is usually too narrow, so it needn't be nearer the real one than the gap without."], "caution": "Some of these results are doubtful; see the notes after them.", "values": {"host_band_gap_eV": 1.69, "stable_charges": [1, -1], "further_charges_may_be_stable": true, "transition_levels": [{"charges": "+1/-1", "above_valence_band_eV": 1.66, "below_conduction_band_eV": 0.03}], "formation_energy_with_fermi_level_at_valence_band_top_eV": {"+1": -0.74, "-1": 2.58}, "formation_energy_with_fermi_level_in_mid_gap_eV": 0.1, "growth_for_these_energies": {"favours_the_defect": "most", "chemical_potentials_from_elements_at_0_K_eV": {"In": -0.01, "Cd": -0.16}, "in_equilibrium_with": ["the phases into which the crystal would decompose, in its place", "solid CdTe from the Materials Project", "solid InTe (structure by analogy)"]}}, "structure": {"cell": {"a": 4.446, "c": 21.933}, "sites": [["Cd", "3a", 0, 0, 0], ["Zn", "3a", 0, 0, 0.4977], ["Te", "3a", 0, 0, 0.128], ["Te", "3a", 0, 0, 0.6176]], "relaxed_in": "r²SCAN+rVV10", "starting_structure": "a calculated one from the Alexandria database"}, "ground_state": {"method": "r²SCAN+rVV10", "program": "our DFT code", "energy_above_hull_meV_per_atom": 21, "magnetic_order": "none"}, "notes_on_the_results": {"notes": ["Aligned by the mean electrostatic potential, HSE06's valence-band top lies 0.23 eV below r²SCAN+rVV10's, and its conduction-band bottom 0.22 eV above r²SCAN+rVV10's, whose gap is 1.23 eV with the supercell's settings. These values leave out spin–orbit coupling, which narrows the ground state's gap by 0.27 eV. Unless it is said below, a deep level stays put while those edges move, so its depth changes by that edge's shift.", "The level (+1/−1) takes more than one electron at once, but there the charge 0 lies 0.01 eV higher by a hydrogen-like estimate, so near that a negative U isn't shown.", "At a charge of +1, it has 4 Te at 2.76 to 2.81 Å, where Cd had 4 Te at 2.79 Å. At a charge of −1, it has 3 Te at 2.96 to 3.01 Å, 1 Zn at 3.04 Å and 2 Cd at 3.18 to 3.21 Å, where Cd had 4 Te at 2.79 Å (of which 1 Te is now 4.13 Å away), and lies 1.9 Å off the site.", "These energies put the crystal 21 meV per atom above its competing phases of other formulas, which is within the functional's error, so it is taken as level with them, which narrows the chemical potentials' range or fixes them.", "With the Fermi level less than 0.74 eV above the valence-band top its energy is below zero, so it would form until it had pushed the Fermi level back.", "The level (+1/−1) lies so near the conduction-band bottom that the charge −1 may not be stable. Only the nearest neighbours are listed, so longer bonds may be left out.", "The remaining notes are on the crystal's structure and ground state.", "Another structure of this formula, one from the Materials Project in space group I-42d, lies 18 meV per atom below the crystal."]}, "run_times": {"this_property": ["Our DFT code, r²SCAN single point, 2 runs (4 atoms): 6 s (108 k-points) and 7 s (338 k-points) on 4 vCPUs (AMD EPYC).", "Our DFT code, r²SCAN single point with band energies, 3 runs (4 atoms): from 4 s (108 k-points, bands at 3 k-points) to 15 s (196 k-points, bands at 4 k-points) on 4 vCPUs (AMD EPYC), summing to 27 s.", "Our DFT code, HSE06 single point (4 atoms, 108 k-points): 17 s on 16 vCPUs (AMD EPYC).", "Our DFT code, r²SCAN DFPT Γ-point phonons, permittivity and Born charges with their ground state (4 atoms, 196 k-points, 784-point k-mesh for the density and further k-points of its own for the field's response): 33 s on 16 vCPUs (AMD EPYC).", "pydefect, finite-size charge corrections, 16 runs: 2 to 4 s each on 4 vCPUs, summing to 49 s.", "Its runs, timed or not, include those on the perfect crystal, and any on an element, but not those behind its hull of competing phases."]}}